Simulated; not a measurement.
{"formula": "Cu2SiSe3", "space_group": "Cc", "property": "refractive index and optical absorption", "method": {"name": "r²SCAN by independent particles, moved to HSE06's gap, without excitons, local fields, phonons or spin–orbit coupling", "program": "dft", "known_error": "In our tests on 54 crystals with direct gaps over 1.2 eV, it missed the refractive index measured below the gap by 3% on average, while Abbe numbers were about a quarter too high, and absorption near the edge was often only half the measured."}, "notes": ["The onsets share the error of HSE06's gap. In our tests on 80 compounds of Cu or Ag, HSE06 missed the measured gap by 0.35 eV on average, and was usually too narrow.", "The remaining notes are on the crystal's structure and ground state.", "r²SCAN puts Cu's and Ag's filled d levels too high, so such a compound's gap is typically 0.6 to 1.1 eV too narrow, and can close."], "caution": "Some of these results are doubtful; see the notes after them.", "values": {"refractive_index_at_long_wavelengths": 2.99, "electronic_permittivity": 8.93, "refractive_index_at_589_nm": 3.48, "refractive_index_at_589_nm_by_polarisation": {"at 44° from a": 3.26, "along b": 3.55, "at 26° from c": 3.64}, "birefringence_at_long_wavelengths": 0.133, "birefringence_at_589_nm": 0.373, "abbe_number": null, "onset_of_direct_absorption_at_1_per_μm_eV": 1.48, "onset_above_band_gap_eV": 0.08, "onset_of_direct_absorption_at_10_per_μm_eV": 2.02, "direct_absorption_at_589_nm_per_μm": 12, "efficiency_of_an_ideal_solar_cell_0.5_μm_thick_by_direct_absorption_percent": 30.5}, "structure": {"cell": {"a": 6.676, "b": 11.729, "c": 6.681, "beta": 108.48}, "sites": [["Cu", "4a", 0, 0.0869, 0], ["Cu", "4a", 0.0093, 0.2549, 0.5022], ["Si", "4a", 0.0264, 0.4152, 0.0232], ["Se", "4a", 0.383, 0.4153, 0.1219], ["Se", "4a", 0.3877, 0.0786, 0.1438], ["Se", "4a", 0.388, 0.2417, 0.6259]], "relaxed_in": "r²SCAN", "starting_structure": "a calculated one from the Materials Project"}, "ground_state": {"method": "r²SCAN", "program": "dft", "energy_above_hull_meV_per_atom": 19, "magnetic_order": "none"}, "notes_on_the_results": {"notes": ["Every transition is moved up by 0.72 eV, which makes the least direct gap 1.40 eV, as in HSE06. That is also its band gap.", "The transition across r²SCAN's least direct gap, at Γ, is allowed: its Kane energy 2|p|²/m is 1.9 eV, as a mean over polarisations. Another strong transition lies only 0.14 eV higher, and isn't counted.", "Some polarisation reaches 1 per μm at 1.41 eV, and at 1.58 eV all of them do, a spread of 0.17 eV.", "Up to 8 eV, the mean ε₂, smoothed, has peaks of 9.1 at 4.4 eV and 8.9 at 7.3 eV.", "Light of 589 nm lies above the direct gap, so the index there is the real part of a complex one, which we haven't tested and which can change fast with the wavelength. The mean index doesn't rise from 656 nm to 486, where it is 3.50 and 3.24, so it has no Abbe number.", "Sunlight (AM1.5G) offers 32.8 mA/cm² above the band gap of 1.40 eV, of which a film 500 nm thick on a mirror, with no reflection at its front, absorbs 30.0. With only the radiative loss of a perfect absorber with that gap, a film's efficiency would be 30.5%. That is as uncertain as the absorption near the edge.", "The shift exceeds the gap that it corrects, so the strength of the absorption near the edge is uncertain."]}, "run_times": {"this_property": ["HSE06 single point with band energies (12 atoms, 4×4×4 k-mesh, bands at 1 k-point): 1.7 min on 16 vCPUs (AMD EPYC).", "r²SCAN single point with independent-particle optics, 2 runs (12 atoms, 135 k-points): 63 s (1 k-point for the optics, 18 empty bands) and 25 min (48 empty bands) on 4 vCPUs (AMD EPYC).", "Together these used 2.2 vCPU-hours."]}}